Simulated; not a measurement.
{"formula": "K2NpSnO6", "space_group": "Fm-3m", "property": "magnetic ordering temperature, exchange couplings and magnons", "method": {"name": "r²SCAN+U (U = 1 eV on Np) fit to collinear orders' energies, with a classical Monte Carlo", "program": "The DFT code and UppASD 6.0.2", "known_error": "Our tests had too few crystals with such spins to give its error."}, "notes": ["The couplings are from the energies of collinear orders, with the relaxed crystal held. 10 runs were made, in cells of up to 40 atoms. The k-meshes have 16 to 36 points.", "The Curie–Weiss temperature is much rougher than an ordering temperature, and can have the wrong sign where couplings compete.", "With the same couplings, quantum spins S would have mean-field and Curie–Weiss temperatures (S + 1)/S times as large as these classical ones.", "With a U the couplings and magnons may still be too strong. Classical spins order too low, which can hide that in the temperature.", "The remaining notes are on the crystal's structure and ground state.", "The ground state's moments on neptunium are the spins alone, without the orbital moments that spin–orbit coupling brings. The real moments on neptunium, and their order, may be quite different, or they may vanish.", "With spin–orbit coupling a gap in r²SCAN+U is usually too narrow, so it needn't be nearer the real one than the gap without.", "r²SCAN+U can choose the wrong magnetic order, or give one to a crystal that really has none."], "caution": "Some of these results are doubtful; see the notes after them.", "structure": {"cell": {"a": 8.266}, "sites": [["K", "8c", 0.25, 0.25, 0.25], ["Np", "4a", 0, 0, 0], ["Sn", "4b", 0.5, 0.5, 0.5], ["O", "24e", 0.2497, 0, 0]], "relaxed_in": "r²SCAN+U (U = 1 eV on Np)", "starting_structure": "a calculated one from the Alexandria database"}, "values": {"neel_temperature_K": null}, "ground_state": {"method": "r²SCAN+U", "program": "dft", "energy_above_hull_meV_per_atom": 20, "magnetic_order": "antiferromagnetic"}, "notes_on_the_results": {"notes": ["Because of the f moments of Np, none of the figures below is given as a value.", "They are fitted to E = −Σ J e·e over pairs of unit vectors, so a positive J favours parallel spins. There are 2 couplings, out to 8.3 Å, which take in those of longer bonds. The fit misses the energies by 0.00 meV per spin, where those energies span 4.8 meV per spin. The spins are Np 1.0 μB, by the orders' net moments. Spin–orbit coupling is left out, and the functional describes the f moments of Np badly, so what follows may be far from the truth.", "The chief couplings in meV, each with the first atom's number of such neighbours and how their spins lie: Np–Np −0.59 (12 at 5.84 Å, 67% opposed), +0.02 (6 at 8.27 Å, parallel).", "All of one atom's couplings add up to: Np +2.50 meV. In such a sum each counts as positive where it favours this order. In the model, parallel spins lie 4.8 meV per spin above this order, with the structure held.", "In the model this order is stable against every small turn, so no spiral, canting or other order lies lower.", "In a classical Monte Carlo (UppASD) it orders at 3.6 K, against 9.7 K in mean field. Couplings that oppose this order cancel 49% of those that favour it. The Monte Carlo's figure is sensitive to errors in that share. The Curie–Weiss temperature is −27 K for these classical spins.", "Magnons, by UppASD's linear spin-wave theory without anisotropy: their band is 9.7 meV wide, and long waves travel at 6.1 km/s in the fastest direction and 1.1 in the slowest."]}, "run_times": {"this_property": ["r²SCAN+U single point, 8 runs (spin-polarised): from 41 s (20 atoms, 36 k-points) to 7.1 min (40 atoms, 16 k-points) on 4 vCPUs (Intel Xeon), summing to 28 min.", "r²SCAN+U single point, 2 runs (40 atoms, 16 k-points, spin-polarised): 56 to 83 s each on 16 vCPUs (Intel Xeon).", "UppASD, classical Heisenberg Monte Carlo temperature scan with the model's ground state and spin waves (2 spins and 18 couplings per cell, supercells of some thousands of spins): 18 s on 16 vCPUs (AMD EPYC).", "Together these used 2.6 vCPU-hours."]}}